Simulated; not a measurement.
{"formula": "InAsO3", "space_group": "R3m", "property": "refractive index and optical absorption", "method": {"name": "r²SCAN by independent particles, moved to HSE06's gap, without excitons, local fields, phonons or spin–orbit coupling", "program": "dft", "known_error": "In our tests on 54 crystals with direct gaps over 1.2 eV, it missed the refractive index measured below the gap by 3% on average, while Abbe numbers were about a quarter too high, and absorption near the edge was often only half the measured."}, "notes": ["The remaining notes are on the crystal's structure and ground state.", "The gap in r²SCAN is typically 20 to 30% too narrow, by our tests."], "values": {"refractive_index_at_long_wavelengths": 1.86, "electronic_permittivity": 3.45, "refractive_index_at_589_nm": 1.89, "refractive_index_at_589_nm_by_polarisation": {"across c": 1.9, "along c": 1.88}, "birefringence_at_long_wavelengths": 0.021, "birefringence_at_589_nm": 0.024, "abbe_number": 34, "onset_of_direct_absorption_at_1_per_μm_eV": 5.29, "onset_above_band_gap_eV": 1.0, "onset_of_direct_absorption_at_10_per_μm_eV": 5.52, "direct_absorption_at_589_nm_per_μm": 0, "efficiency_of_an_ideal_solar_cell_0.5_μm_thick_by_direct_absorption_percent": 0.0}, "structure": {"cell": {"a": 5.813, "c": 7.986}, "sites": [["In", "3a", 0, 0, 0], ["As", "3a", 0, 0, 0.3554], ["O", "9b", 0.1885, 0.8115, 0.8898]], "relaxed_in": "r²SCAN", "starting_structure": "a calculated one from the Alexandria database"}, "ground_state": {"method": "r²SCAN", "program": "dft", "energy_above_hull_meV_per_atom": 39, "magnetic_order": "none"}, "notes_on_the_results": {"notes": ["Every transition is moved up by 1.10 eV, which makes the least direct gap 4.98 eV, as in HSE06. The band gap in HSE06 is 4.29 eV, and without phonons nothing is absorbed between the two.", "The transition across r²SCAN's least direct gap, at Γ, is forbidden or nearly so: its Kane energy 2|p|²/m is under 0.01 eV. The first transition at that point whose mean Kane energy is 1 eV or more lies 0.40 eV higher.", "Direct absorption that is under 1 per μm, but can still matter in a thick piece, begins at the least direct gap of 4.98 eV.", "The polarisations' onsets lie close together: their spread, from where one reaches 1 per μm to where all do, is 0.01 eV.", "Up to 12 eV, the mean ε₂, smoothed, has 5 peaks, of which the lowest in energy and the most prominent are 3.6 at 6.3 eV, 5.3 at 7.8 eV, 3.3 at 9.1 eV and 3.2 at 10.2 eV.", "The onsets share the error of HSE06's gap. In our tests on crystals other than halides to which it gave 4 to 6 eV, HSE06 missed 14 measured band gaps by 0.4 eV on average, nearly always too narrow, and 28 edges of absorption by as much, either way."]}, "run_times": {"this_property": ["HSE06 single point with band energies (5 atoms, 80 k-points, bands at 3 k-points): 11 s on 16 vCPUs (AMD EPYC).", "r²SCAN single point with independent-particle optics, 2 runs (5 atoms, 200 k-points): 6 s (1 k-point for the optics, 10 empty bands) and 26 s (17 empty bands) on 4 vCPUs (AMD EPYC).", "Together these used 5.1 vCPU-minutes."]}}